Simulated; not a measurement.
{"formula": "YNi12", "space_group": "I4/mmm", "property": "magnetic moments under pressure", "method": {"name": "r²SCAN, from cells of slightly less and more volume with the shape and atoms relaxed, at 0 K", "program": "dft", "known_error": "In our tests of r²SCAN on three strongly magnetic metals, the net moment's fall with pressure was within 12% of the measured one in two of them, but three times too small in YFe₂, and in 29 crystals whose d ln m/d ln V was 1 or more, another meta-GGA found no magnetic order in half, and typically differed by a factor of two in the rest."}, "notes": ["The remaining notes are on the crystal's structure and ground state.", "r²SCAN can give a metal moments that are too large, or that the real one lacks, and can choose the wrong order."], "values": {"log_moment_slope_with_log_volume": 1.23, "hydrostatic_bulk_modulus_GPa": 180}, "structure": {"cell": {"a": 8.14, "c": 4.644}, "sites": [["Y", "2a", 0, 0, 0], ["Ni", "8f", 0.25, 0.25, 0.25], ["Ni", "8i", 0.3559, 0, 0], ["Ni", "8j", 0.275, 0.5, 0]], "relaxed_in": "r²SCAN", "starting_structure": "a calculated one, made by putting other elements into a structure from the Materials Project or the Crystallography Open Database and relaxing it with the learned potential PET-OMat"}, "ground_state": {"method": "r²SCAN", "program": "dft", "energy_above_hull_meV_per_atom": 46, "magnetic_order": "ferromagnetic"}, "notes_on_the_results": {"notes": ["With 2% less and more volume (steps of 0.02 in ln V), and the shape and atoms relaxed, in the same magnetic order, the pressure changes by +3.78 and −3.40 GPa, which is a bulk modulus of 180 GPa. Each 1% of volume changes a by 0.36% and c by 0.29%.", "The integral of the spin density's size, which is 0.72 μB per atom, changes by −2.38% when squeezed and by +2.52% when stretched, so d ln m/d ln V is 1.23. The net moment changes by −0.140 and +0.156 μB per formula unit."]}, "run_times": {"this_property": ["r²SCAN relaxation in a fixed cell, 5 runs (13 atoms, 648 k-points, spin-polarised): from 25 s (1 step) to 97 s (3 steps) on 16 vCPUs (Intel Xeon), summing to 4.8 min."]}}